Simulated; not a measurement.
{"formula": "BeAl6O10", "space_group": "P2_1/c", "property": "relaxed structure and ground state", "method": {"name": "r²SCAN", "program": "VASP 6.6.1", "in_general": "The crystal is relaxed with density functional theory in VASP, a plane-wave PAW code, using r²SCAN, a meta-GGA functional, with spin. DFT starts from a learned potential's guess (PET-MAD or PET-OMat) where that lies near the starting structure, and from the starting structure too where the guess goes far. A few collinear magnetic orders are tried wherever a moment survives, and the relaxation keeps the starting symmetry unless such an order lowers it. All this is at 0 K, for perfectly ordered crystals, without zero-point energy, spin–orbit coupling, a Hubbard U or long-range dispersion forces. VASP gives the energies, forces and stresses, and our own optimiser moves the atoms and the cell, with the stress corrected for the finite cutoff."}, "values": {"volume_Å3_per_atom": 8.65, "density_g_per_cm3": 3.74, "formation_energy_eV_per_atom": -3.287, "cohesive_energy_eV_per_atom": 6.43, "band_gap_eV": 6.41, "least_direct_gap_eV": 6.41, "magnetic_order": "none"}, "structure": {"cell": {"a": 8.918, "b": 13.81, "c": 9.547, "beta": 90.02}, "sites": [["Be", "4e", 0.1555, 0.1442, 0.1255], ["Be", "4e", 0.3445, 0.6451, 0.3723], ["Al", "4e", 0.0585, 0.1493, 0.459], ["Al", "4e", 0.123, 0.6408, 0.545], ["Al", "4e", 0.1292, 0.5412, 0.2801], ["Al", "4e", 0.13, 0.7483, 0.2942], ["Al", "4e", 0.1401, 0.5421, 0.8068], ["Al", "4e", 0.1453, 0.1557, 0.7904], ["Al", "4e", 0.3539, 0.6552, 0.039], ["Al", "4e", 0.3654, 0.0398, 0.0302], ["Al", "4e", 0.3658, 0.0426, 0.5581], ["Al", "4e", 0.3701, 0.2483, 0.0455], ["Al", "4e", 0.3766, 0.1406, 0.2949], ["Al", "4e", 0.4433, 0.6489, 0.7057], ["O", "4e", 0.0004, 0.059, 0.8521], ["O", "4e", 0.0046, 0.7432, 0.631], ["O", "4e", 0.0077, 0.0497, 0.3624], ["O", "4e", 0.0087, 0.6556, 0.8687], ["O", "4e", 0.0195, 0.6465, 0.3765], ["O", "4e", 0.2416, 0.6489, 0.7108], ["O", "4e", 0.2451, 0.0558, 0.7096], ["O", "4e", 0.2453, 0.15, 0.9705], ["O", "4e", 0.2446, 0.2379, 0.2059], ["O", "4e", 0.2484, 0.5557, 0.4473], ["O", "4e", 0.249, 0.0535, 0.1997], ["O", "4e", 0.2533, 0.651, 0.2182], ["O", "4e", 0.2549, 0.7385, 0.4546], ["O", "4e", 0.2586, 0.5521, 0.9606], ["O", "4e", 0.2602, 0.1499, 0.461], ["O", "4e", 0.4803, 0.1485, 0.1282], ["O", "4e", 0.4921, 0.1534, 0.62], ["O", "4e", 0.4936, 0.5497, 0.6083], ["O", "4e", 0.4955, 0.2432, 0.383], ["O", "4e", 0.4975, 0.5592, 0.1049]], "relaxed_in": "r²SCAN", "starting_structure": "a measured one from the Crystallography Open Database", "before_relaxation": {"space_group": "P2_1/c", "cell": {"a": 8.924, "b": 13.812, "c": 9.548, "beta": 90.03}, "sites": [["Be", "4e", 0.1557, 0.1441, 0.1254], ["Be", "4e", 0.3444, 0.645, 0.3722], ["Al", "4e", 0.0586, 0.1494, 0.4588], ["Al", "4e", 0.1229, 0.6407, 0.5451], ["Al", "4e", 0.1289, 0.5412, 0.2797], ["Al", "4e", 0.1301, 0.7484, 0.2944], ["Al", "4e", 0.1405, 0.542, 0.8074], ["Al", "4e", 0.1456, 0.1559, 0.7904], ["Al", "4e", 0.3535, 0.6554, 0.0389], ["Al", "4e", 0.3653, 0.0397, 0.0301], ["Al", "4e", 0.3657, 0.0426, 0.5586], ["Al", "4e", 0.3702, 0.2484, 0.0456], ["Al", "4e", 0.3768, 0.1405, 0.2951], ["Al", "4e", 0.4433, 0.6489, 0.7055], ["O", "4e", 0.0005, 0.059, 0.852], ["O", "4e", 0.0046, 0.7432, 0.6312], ["O", "4e", 0.008, 0.0497, 0.3624], ["O", "4e", 0.0087, 0.6556, 0.8692], ["O", "4e", 0.02, 0.6464, 0.3767], ["O", "4e", 0.2416, 0.6487, 0.7108], ["O", "4e", 0.245, 0.0557, 0.7097], ["O", "4e", 0.2454, 0.1501, 0.9704], ["O", "4e", 0.2447, 0.2379, 0.206], ["O", "4e", 0.2482, 0.5555, 0.4472], ["O", "4e", 0.2492, 0.0535, 0.1999], ["O", "4e", 0.2531, 0.651, 0.2179], ["O", "4e", 0.2548, 0.7387, 0.4546], ["O", "4e", 0.259, 0.552, 0.961], ["O", "4e", 0.2604, 0.1498, 0.461], ["O", "4e", 0.4797, 0.1485, 0.1285], ["O", "4e", 0.4919, 0.1533, 0.6204], ["O", "4e", 0.4936, 0.5497, 0.608], ["O", "4e", 0.4957, 0.2431, 0.3832], ["O", "4e", 0.4972, 0.5592, 0.1052]]}}, "measured": ["The calculation began from the structure of COD 1531069 (Alimpiev et al., Journal of Crystal Growth, 2002)."], "notes_on_the_results": {"notes": ["Relaxed BeAl₆O₁₀: space group P2_1/c, 136 atoms in the primitive cell, 8.65 Å³ per atom, 3.74 g/cm³", "Neighbours: Be1 and Be2 have 4 O at 1.56 to 1.71 Å [BeO₄ tetrahedron, angles 97 to 123°]. Al1 and Al12 have 4 O at 1.72 to 1.81 Å [AlO₄ tetrahedron, angles 106 to 117°]. Al2, Al3, Al4, Al8, Al10 and Al11 have 6 O at 1.82 to 2.04 Å [AlO₆ octahedron, uneven bonds, angles 79 to 104°]. Al5, Al6, Al7 and Al9 have 6 O at 1.81 to 2.05 Å [AlO₆ octahedron, uneven bonds, angles 77 to 105°]. O1, O2, O4, O17, O19 and O20 have 4 Al at 1.75 to 2.05 Å. O3 and O18 have 3 Al at 1.72 to 1.84 Å. O5, O8, O9, O10, O11, O12, O13 and O16 have 1 Be at 1.56 to 1.71 Å and 3 Al at 1.84 to 2.04 Å. O6 and O15 have 4 Al at 1.80 to 1.98 Å. O7 and O14 have 3 Al at 1.81 to 1.87 Å. The shortest Be–Al distance is 2.50 Å and Al–Al 2.70 Å.", "Formation energy: −3.287 eV per atom, from hcp Be (space group P6_3/mmc), fcc Al (space group Fm-3m) and O₂ molecules.", "Cohesive energy: 6.43 eV per atom, from free atoms. The elements' own are Be 3.80, Al 3.60, O 2.81.", "Magnetism: no moments survive from a start with parallel spins.", "Band gap (r²SCAN): 6.41 eV, direct, at Γ. The valence bands are as high at a point near k = (0.13, 0, 0.42), to within 0.01 eV. Here k is in the reciprocal axes of the conventional cell."]}, "run_times": {"this_calculation": ["The learned potential PET-MAD, first guess at the structure, which DFT may not use (136 atoms): 37 s on 4 vCPUs (AMD EPYC).", "VASP, r²SCAN single point, 2 runs (136 atoms): 47 min (4 k-points, spin-polarised, light settings) and 3.5 h (24 k-points) on 16 vCPUs (AMD EPYC).", "The learned potential PET-OMat, finite-difference Hessian to precondition DFT's relaxation (136 atoms): 85 s on 4 vCPUs (AMD EPYC).", "VASP, r²SCAN relaxation (136 atoms, 4 k-points, 2 steps): 24 min on 32 vCPUs (Intel Xeon).", "VASP, r²SCAN single point with band energies, unfinished (136 atoms, 8 k-points): 6.0 h on 16 vCPUs (AMD EPYC).", "VASP, r²SCAN single point with band energies (136 atoms, 24 k-points, bands at 70 k-points): 2.4 h on 32 vCPUs (AMD EPYC).", "Together these used 253 vCPU-hours."]}}